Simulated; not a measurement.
{"formula": "LiV4OF11", "space_group": "P1", "property": "magnetocrystalline anisotropy and orbital moments", "method": {"name": "r²SCAN with spin–orbit coupling, in the projected form, by second variation, without the spins' canting", "program": "dft", "known_error": "Our tests hardly cover such a crystal, and so don't give its error. r²SCAN has no unique form for spins that can tilt. On 60 random magnets with small cells, in the DFT code but with older PAW data and coarser k-meshes, the spin–orbit part in its multicollinear form, which we trust less, differed from the projected form's by a median of 21%, and had the other sign for 6."}, "notes": ["These values belong to the calculated collinear order, which may well not be the real one, and another order would have others.", "The anisotropy is for 0 K, and includes the dipolar energy. We haven't tested the orbital moments against measurements.", "An element's sites are numbered as they come in the structure.", "The remaining notes are on the crystal's structure and ground state.", "In our tests on five chlorides and bromides, the gap in r²SCAN with a U was up to 1.5 eV too narrow. We have tested no fluoride, whose gap may be several eV too narrow.", "r²SCAN+U can choose the wrong magnetic order, or give one to a crystal that really has none."], "caution": "Some of these results are doubtful; see the notes after them.", "structure": {"cell": {"a": 5.054, "b": 5.394, "c": 7.434, "alpha": 94.99, "beta": 90.79, "gamma": 90.53}, "sites": [["Li", "1a", 0.0027, 0.0013, -0.004], ["V", "1a", 0.0028, 0.4181, 0.3134], ["V", "1a", 0.001, 0.4383, 0.8095], ["V", "1a", 0.4777, 0.8985, 0.8052], ["V", "1a", 0.5048, 0.9133, 0.3084], ["O", "1a", 0.1888, 0.7219, 0.8609], ["F", "1a", 0.1207, 0.401, 0.5532], ["F", "1a", 0.1858, 0.0911, 0.2331], ["F", "1a", 0.2796, 0.2101, 0.8813], ["F", "1a", 0.3126, 0.5997, 0.2493], ["F", "1a", 0.3841, 0.9215, 0.5509], ["F", "1a", 0.6377, 0.91, 0.0591], ["F", "1a", 0.6796, 0.5912, 0.7371], ["F", "1a", 0.6883, 0.2321, 0.3625], ["F", "1a", 0.8054, 0.1033, 0.7734], ["F", "1a", 0.8165, 0.7372, 0.3719], ["F", "1a", 0.8807, 0.4112, 0.0665]], "relaxed_in": "r²SCAN+U (U = 1 eV on V)", "starting_structure": "a calculated one from the Alexandria database"}, "values": {"anisotropy_constant_MJ_per_m3": 0.11, "anisotropy_energy_meV_per_magnetic_atom": 0.034, "easy_axis": "[1 0.21 0.70]", "hard_axis": "[−0.05 1 −0.05]", "direction_is_clear_of_the_known_error": false, "spin_magnetisation_T": 0.46, "orbital_moments_μB": {"spins along [1 0.21 0.70]": {"V1": -0.041, "V2": -0.031, "V3": -0.032, "V4": -0.039}, "spins along [1 −0.09 −0.66]": {"V1": -0.034, "V2": -0.018, "V3": -0.029, "V4": -0.04}}}, "ground_state": {"method": "r²SCAN+U", "program": "dft", "energy_above_hull_meV_per_atom": 36, "magnetic_order": "ferromagnetic", "kind_of_order_is_decided_in_this_method": false}, "notes_on_the_results": {"notes": ["These values may be far off, even in sign, since it is an insulator whose V has 2 of one spin's d orbitals, and none of the other's, over 80% full.", "Spin–orbit coupling is added to the collinear state by second variation. In r²SCAN the spin moments within atomic spheres are V1 1.55, V2 1.44, V3 1.47, V4 1.57, O −0.18 μB. This calculation leaves out the U, so its moments and gap differ from the ground state's. Without spin–orbit coupling, and on a rough k-mesh, the gap is about 0.2 eV.", "The easiest direction comes out as [1 0.21 0.70]. Spins along [1 −0.09 −0.66] cost 0.0337 meV per magnetic atom more, and along [−0.05 1 −0.05], the hardest, 0.0948. The barrier between the first two is K = 0.107 MJ/m³. K is less than semilocal functionals usually miss by in an insulator, so which direction is easier isn't settled.", "In meV per magnetic atom, the energy along [1 −0.09 −0.66] less that along [1 0.21 0.70] is made of +0.0337 from spin–orbit coupling in second variation and +0.0000 from the dipolar fields between the atoms (without a sample's shape). Half the change in each element's spin–orbit energy is Li +0.0000, V +0.0332, O +0.0002, F +0.0003. That splits what two elements cause together equally between them, and would add up to the first part if second order were exact.", "Orbital moments are means over a site's atoms, projected on orthogonalised (Löwdin) atomic orbitals, in second variation, and positive where parallel to the atom's spin.", "The anisotropy field 2|K|/M would be 0.58 T and the hardness 0.79, but no field, magnetic hardness or energy product is given as a value, since K's sign isn't settled.", "The dipolar part is summed over the spin density of the run without spin–orbit coupling. It leaves out each atom's field on itself, taking an atom to be all the points that lie nearest to it.", "In its projected form, r²SCAN sees the spin density only along the direction that is being tested, so a tilt of the spins away from that direction has no exchange field. Symmetry lets the spins cant when they lie along some of these directions. The projected form leaves out the energy of that canting, which can exceed the whole anisotropy, and reverse its sign. Second variation in the multicollinear form, which includes canting but can also give an ion a false anisotropy, above all one of spin ½, would make the whole energy along [1 −0.09 −0.66] less that along [1 0.21 0.70] −0.0017 meV per magnetic atom, in place of +0.0337, and [−0.83 0.93 1] the easiest direction.", "The finest k-mesh has 640 points, with a smearing of 0.05 eV. The directions are compared by their free energies at that smearing. The PAW data and the cutoff, of 627 eV, are the defaults of the DFT code.", "The remaining notes are on the crystal's structure and ground state.", "The magnetic order is undecided, since the lowest states are too close to rank with confidence.", "The gap depends on the order: in r²SCAN+U and on the same k-points, another state, with opposed spins and no net moment, has a gap that is 0.07 eV wider."]}, "run_times": {"this_property": ["r²SCAN single point (17 atoms, 80 k-points, spin-polarised): 1.7 min on 8 vCPUs (Intel Xeon).", "NumPy and SciPy, dipolar sum over the spin density: 13 s on 8 vCPUs (Intel Xeon).", "r²SCAN single point with force-theorem magnetic anisotropy, continued from the converged state, 3 runs (17 atoms, 80 k-points, spin-polarised): from 2.1 min to 19 min (640-point k-mesh for the non-self-consistent bands) on 8 vCPUs (Intel Xeon), summing to 33 min.", "Together these used 4.7 vCPU-hours."]}}